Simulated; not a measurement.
{"formula": "Pb2Ti3O8", "space_group": "C2/m", "property": "point defect", "of": {"defect": "Ti on Pb's site"}, "method": {"name": "DD-RSH-CAM supercell at one k-point, with the atoms held where r²SCAN+rVV10 left them after a search in PBEsol, and corrected for its size", "program": "VASP 6.6.1, with our DFT code for the band gap and the permittivities, and pydefect 0.10.1 for the correction", "known_error": "This sort of defect wasn't checked systematically, but donors' levels deeper than 0.1 eV were 0.4 eV from measured ones on average, and anion vacancies' 0.2 eV."}, "notes": ["Charges from +2 to 0 were calculated, in a supercell of 65 atoms whose images lie 9.7 Å apart. There, at one mean-value k-point, away from Γ, VASP relaxed eleven defect structures with PBEsol, and then, with r²SCAN+rVV10, the best at each charge that the defect held. A relaxation stops, often at its first step in the second functional, once it is predicted to gain under 4 meV more in the first or 8 meV in the second, and that gain is counted. One that runs out of steps may have up to 50 meV left. The size correction (after Kumagai and Oba) uses a static permittivity of 27 to 83 by axis.", "Where Ti has a partly filled d or f shell, its levels are less sure, since its structures and spins come from semilocal functionals, and a hybrid too can misplace such a shell.", "Each charge's spin was chosen at a k-point that splits degenerate levels, and in PBEsol unless another came close there, so a higher one may be the true one. Only the nearest neighbours are listed, so longer bonds may be left out.", "The remaining notes are on the crystal's structure and ground state.", "The gap in r²SCAN+rVV10 is typically 20 to 30% too narrow, by our tests."], "caution": "Some of these results are doubtful; see the notes after them.", "structure": {"cell": {"a": 12.214, "b": 5.999, "c": 5.133, "beta": 109.71}, "sites": [["Pb", "4i", 0.2933, 0, 0.8368], ["Ti", "2a", 0, 0, 0], ["Ti", "4h", 0, 0.2591, 0.5], ["O", "4i", 0.0874, 0, 0.3974], ["O", "4i", 0.4022, 0, 0.5365], ["O", "8j", 0.0905, 0.2273, 0.8908]], "relaxed_in": "r²SCAN+rVV10", "starting_structure": "a calculated one, made by putting other elements into a structure from the Materials Project or the Crystallography Open Database and relaxing it with the learned potential PET-OMat"}, "values": {"host_band_gap_eV": 3.67, "stable_charges": null, "transition_levels": [{"charges": "+2/+1", "above_valence_band_eV": null, "below_conduction_band_eV": null}, {"charges": "+1/0", "above_valence_band_eV": null, "below_conduction_band_eV": null}]}, "ground_state": {"method": "r²SCAN+rVV10", "program": "our DFT code", "energy_above_hull_meV_per_atom": 39, "magnetic_order": "none"}, "notes_on_the_results": {"notes": ["VASP then ran DD-RSH-CAM on two of the defect's structures and on the perfect cell, with the atoms held. Those are the states that were stable in r²SCAN or might become so, with any other spin that lay lowest in PBEsol but that neither of the two could hold, and the hybrid hasn't tested any other charge. The valence-band top is the perfect cell's highest level, moved by r²SCAN's step from its k-point to the true top, and the gap of 3.7 eV is DD-RSH-CAM's by our DFT code. These values leave out spin–orbit coupling, which narrows the ground state's gap by 0.06 eV. DD-RSH-CAM's share of exact exchange falls from 100% at short range to 18% at long range, which is the inverse of the crystal's electronic permittivity, and is half way between at 0.4 Å. Where a band edge is made of d levels whose shell isn't full, DD-RSH-CAM's gap can be far too wide: by 1 to 3 eV in the monoxides from MnO to NiO (Liu et al., 2020, J. Phys.: Condens. Matter 32, 015502). In our tests it is 0.7 eV too wide in TiO₂, whose shell is empty, and in LiCoO₂, whose cobalt has no moment, it is 6.5 eV where HSE06 gives 4.2.", "The study in r²SCAN has these doubts. A separate search, for the crystal's doping limits, found this defect lower, with a formation energy at the valence-band top of −2.58 eV at a charge of +2. So which charges are stable isn't settled, nor is any level or energy that this undercuts. By this method an electron also traps itself in the perfect crystal, by 0.34 eV, so no more than the rest of its depth binds it to the defect. The hybrid ran only on its structures, so a level beside a charge of +2, +1 and 0 isn't settled here either.", "As the Fermi level rises through the gap, the defect's charge seems to go from +2 to +1, then 0. (+2/+1) isn't settled, and came out 2.68 eV above the valence-band top and 0.99 eV below the conduction-band bottom. (+1/0) isn't settled: at a charge of 0, a further electron may well be held like the one before it, but this method can't show by how much. It isn't known whether the defect can turn negative.", "Counting from the valence-band top, the study from r²SCAN+rVV10's energies, in HSE06's gap of 2.8 eV, has (+2/+1) at 2.26 eV; (+1/0) not settled. That puts (+2/+1) 0.55 eV below HSE06's conduction-band bottom. That study's energy at a charge of +1 isn't plain r²SCAN's, whose self-interaction tends to spread a carrier. The trapped electron's energy is taken from its orbital, as calculated in the same structure without that carrier. Not all of that study's levels are settled.", "At a charge of +2, it has 5 O at 1.82 to 2.95 Å, where Pb had 4 O at 2.30 to 2.75 Å, and lies 0.4 Å off the site, and one O atom has moved 1.1 Å towards the defect's site. At a charge of +1, with one unpaired electron and 64% of the atoms' spin on one Ti, it has 5 O at 1.82 to 2.95 Å, where Pb had 4 O at 2.30 to 2.75 Å, and lies 0.4 Å off the site, and one O atom has moved 1.1 Å towards the defect's site.", "At a charge of +1, DD-RSH-CAM leaves a force of 1.2 eV/Å, net of any in the perfect cell, on an atom, so that state might gain up to some tenths of an eV by relaxing. With self-interaction taken out, the study in r²SCAN traps an electron 0.55 eV from the conduction-band bottom, at a charge of +1. Methods can differ by half an eV or more on such a carrier, even on one structure."]}, "run_times": {"this_property": ["Our DFT code, r²SCAN DFPT permittivity and Born charges with their ground state (13 atoms, 84 k-points, further k-points of its own for the field's response): 13 s on 16 vCPUs (AMD EPYC).", "Our DFT code, RPA@r²SCAN dielectric matrix at one q-point with its ground state (13 atoms, 4 k-points, 738 empty bands, 150 eV screening cutoff): 10 s on 16 vCPUs (AMD EPYC).", "Our DFT code, DD-RSH-CAM single point (13 atoms, 60 k-points): 51 s on 16 vCPUs (AMD EPYC).", "Our DFT code, r²SCAN single point, 2 runs (13 atoms): 8 s (60 k-points) and 14 s (240 k-points) on 4 vCPUs (Intel Xeon 6975P-C).", "Our DFT code, r²SCAN single point with band energies, 3 runs (13 atoms): from 10 s (60 k-points, bands at 10 k-points) to 32 s (60 k-points, bands at 116 k-points) on 4 vCPUs, summing to 56 s.", "Our DFT code, HSE06 single point (13 atoms, 60 k-points): 39 s on 16 vCPUs (AMD EPYC).", "Our DFT code, r²SCAN DFPT Γ-point phonons, permittivity and Born charges with their ground state (13 atoms, 84 k-points, further k-points of its own for the field's response): 1.9 min on 4 vCPUs (Intel Xeon Platinum 8488C).", "pydefect, finite-size charge corrections, 21 runs: 2 to 6 s each on 4 vCPUs (AMD EPYC), summing to 66 s.", "Its runs, timed or not, include those on the perfect crystal, and the semilocal search for the defect's structures."]}}